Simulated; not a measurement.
{"series": "on bare amorphous InGaZnO₄: TiL₄ dissociates at its bond to L", "what_changes": "the ligand L", "about": "These values are gathered from the members' own records, and the series may have further members that aren't given here. A pair of members is compared in the methods that have both. The methods disagree on it if two put it in opposite orders, each by more than any stated margin, and it's otherwise too close to tell if one is within that margin. Signs are counted likewise. A percentage is null where the mean size is within the margin. Agreement between methods doesn't show that they're right.", "quantities": [{"quantity": "the adsorption energy, in eV", "methods_and_checks": ["Plane-wave PAW DFT on slabs in VASP 6.6.1, with no zero-point terms. A learned potential proposed the structures, r²SCAN+rVV10 converged them, and any other method is a single point on those. This sort of step missed our check against measurements. Against 2 measured activation energies of water's and methanol's sticking on Si(001), with zero-point terms added, r²SCAN+rVV10 was off by 0.45 eV on average (123% of their mean size), and too low in each. On the same structures the error was 0.27 eV (74%) in HSE06-D3(BJ), 0.33 eV (92%) in rev-vdW-DF2, 0.15 eV (40%) in RPBE. An apparent activation energy of sticking is only a rough measure of the saddle's energy from the gas. No precursor was checked. These checks, and any counts of repeated searches, are from calculations in our DFT code, another code. On our DFT code's structures for 81 cases, VASP's barriers and energies differed from that code's by a mean 0.016 eV in r²SCAN+rVV10 (1.4% of their mean size), by 0.009 eV or less in HSE06-D3(BJ) and RPBE (under 1%), and by 0.031 eV in rev-vdW-DF2 (3%). In the 38 quickest of 64 cases that were repeated whole, r²SCAN+rVV10's values differed by a median 0.013 eV (1%). But three of those searches ended with another path or site, and had values up to fourfold, or 1.5 eV, apart. RPBE has no dispersion term, so can put a state that dispersion binds, as it does a large adsorbed molecule, far too high. The methods' agreement is therefore also counted without it."], "members": [{"member": "Cl", "note": "Its own record lists a doubt. It lies at whichever site of one amorphous patch its own search chose, so a difference from another member can be that of their sites.", "r²SCAN+rVV10": -3.22, "HSE06-D3(BJ)": -3.29, "rev-vdW-DF2": -2.65, "RPBE": -0.97}, {"member": "NMe₂", "note": "Its own record lists a doubt. A deeper minimum, in which a bond had already parted, isn't counted. It lies at whichever site of one amorphous patch its own search chose, so a difference from another member can be that of their sites.", "r²SCAN+rVV10": -3.55, "HSE06-D3(BJ)": -3.4, "rev-vdW-DF2": -2.95, "RPBE": -0.31}, {"member": "OiPr", "note": "Its own record lists a doubt. It lies at whichever site of one amorphous patch its own search chose, so a difference from another member can be that of their sites.", "r²SCAN+rVV10": -4.14, "HSE06-D3(BJ)": -3.92, "rev-vdW-DF2": -3.31, "RPBE": -0.02}], "agreement": {"margin": 0.03, "all methods but RPBE": {"on_each_member's_sign": {"agree": 3, "disagree": 0}, "on_each_pair's_order": {"agree": 3, "disagree": 0}}, "all methods": {"on_each_member's_sign": {"agree": 2, "disagree": 0, "too_close_to_tell": 1}, "on_each_pair's_order": {"agree": 0, "disagree": 3}}, "HSE06-D3(BJ) against r²SCAN+rVV10": {"on_each_member's_sign": {"agree": 3, "disagree": 0}, "on_each_pair's_order": {"agree": 3, "disagree": 0}, "mean_difference": 0.1, "mean_absolute_difference_as_percent_of_the_mean_size": 4.0, "mean_absolute_difference_in_changes_between_members_as_percent_of_their_mean_size": 31.5}, "rev-vdW-DF2 against r²SCAN+rVV10": {"on_each_member's_sign": {"agree": 3, "disagree": 0}, "on_each_pair's_order": {"agree": 3, "disagree": 0}, "mean_difference": 0.667, "mean_absolute_difference_as_percent_of_the_mean_size": 18.3, "mean_absolute_difference_in_changes_between_members_as_percent_of_their_mean_size": 28.3}, "RPBE against r²SCAN+rVV10": {"on_each_member's_sign": {"agree": 2, "disagree": 0, "too_close_to_tell": 1}, "on_each_pair's_order": {"agree": 0, "disagree": 3}, "mean_difference": 3.2, "mean_absolute_difference_as_percent_of_the_mean_size": 88.1, "mean_absolute_difference_in_changes_between_members_as_percent_of_their_mean_size": 203.3}}}, {"quantity": "the reaction energy, in eV", "methods_and_checks": ["Plane-wave PAW DFT on slabs in VASP 6.6.1, with no zero-point terms. A learned potential proposed the structures, r²SCAN+rVV10 converged them, and any other method is a single point on those. This sort of step missed our check against measurements. Against 2 measured activation energies of water's and methanol's sticking on Si(001), with zero-point terms added, r²SCAN+rVV10 was off by 0.45 eV on average (123% of their mean size), and too low in each. On the same structures the error was 0.27 eV (74%) in HSE06-D3(BJ), 0.33 eV (92%) in rev-vdW-DF2, 0.15 eV (40%) in RPBE. An apparent activation energy of sticking is only a rough measure of the saddle's energy from the gas. No precursor was checked. These checks, and any counts of repeated searches, are from calculations in our DFT code, another code. On our DFT code's structures for 81 cases, VASP's barriers and energies differed from that code's by a mean 0.016 eV in r²SCAN+rVV10 (1.4% of their mean size), by 0.009 eV or less in HSE06-D3(BJ) and RPBE (under 1%), and by 0.031 eV in rev-vdW-DF2 (3%). In the 38 quickest of 64 cases that were repeated whole, r²SCAN+rVV10's values differed by a median 0.013 eV (1%). But three of those searches ended with another path or site, and had values up to fourfold, or 1.5 eV, apart. RPBE has no dispersion term, so can put a state that dispersion binds, as it does a large adsorbed molecule, far too high. The methods' agreement is therefore also counted without it."], "members": [{"member": "Cl", "note": "Its own record lists a doubt. It lies at whichever site of one amorphous patch its own search chose, so a difference from another member can be that of their sites.", "r²SCAN+rVV10": -3.32, "HSE06-D3(BJ)": -3.42, "rev-vdW-DF2": -2.76, "RPBE": -1.25}, {"member": "NMe₂", "note": "Its own record lists a doubt. A deeper minimum, in which a bond had already parted, isn't counted. It lies at whichever site of one amorphous patch its own search chose, so a difference from another member can be that of their sites.", "r²SCAN+rVV10": -4.36, "HSE06-D3(BJ)": -4.27, "rev-vdW-DF2": -3.8, "RPBE": -1.43}, {"member": "OiPr", "note": "Its own record lists a doubt. It lies at whichever site of one amorphous patch its own search chose, so a difference from another member can be that of their sites.", "r²SCAN+rVV10": -3.81, "HSE06-D3(BJ)": -3.91, "rev-vdW-DF2": -3.21, "RPBE": -0.85}], "agreement": {"margin": 0.03, "all methods but RPBE": {"on_each_member's_sign": {"agree": 3, "disagree": 0}, "on_each_pair's_order": {"agree": 3, "disagree": 0}}, "all methods": {"on_each_member's_sign": {"agree": 3, "disagree": 0}, "on_each_pair's_order": {"agree": 2, "disagree": 1}}, "HSE06-D3(BJ) against r²SCAN+rVV10": {"on_each_member's_sign": {"agree": 3, "disagree": 0}, "on_each_pair's_order": {"agree": 3, "disagree": 0}, "mean_difference": -0.0367, "mean_absolute_difference_as_percent_of_the_mean_size": 2.5, "mean_absolute_difference_in_changes_between_members_as_percent_of_their_mean_size": 18.3}, "rev-vdW-DF2 against r²SCAN+rVV10": {"on_each_member's_sign": {"agree": 3, "disagree": 0}, "on_each_pair's_order": {"agree": 3, "disagree": 0}, "mean_difference": 0.573, "mean_absolute_difference_as_percent_of_the_mean_size": 15.0, "mean_absolute_difference_in_changes_between_members_as_percent_of_their_mean_size": 3.8}, "RPBE against r²SCAN+rVV10": {"on_each_member's_sign": {"agree": 3, "disagree": 0}, "on_each_pair's_order": {"agree": 2, "disagree": 1}, "mean_difference": 2.65, "mean_absolute_difference_as_percent_of_the_mean_size": 69.3, "mean_absolute_difference_in_changes_between_members_as_percent_of_their_mean_size": 85.6}}}]}